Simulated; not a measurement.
{"step": "BOC(CH3)(CHC(CH3)(O))* → acac* + B*", "abbreviations": {"acac": "acetylacetonate, C5H7O2"}, "face": "Mo(111)", "about": "Part of a network of reactions for the thermal atomic layer deposition of Mo on itself. The slab was cut from the crystal at rev-vdW-DF2's lattice (a = 3.149 Å), and is 9.7 Å thick, with its lowest 50% of atoms held. In rev-vdW-DF2 its surface energy is 8% above that of the lowest face that was tried, (110). In rev-vdW-DF2's tests of this slab with Cl, CO and an adatom, a finer k-mesh than the energies' moved an energy of adsorption by up to 0.03 eV (1.5%), a wider cell (where the site was the same) by 0.010 eV (0.6%), and more held layers by 0.06 eV (3.7%), where the percentages are of those energies' mean size.", "method": "Plane-wave PAW DFT in our DFT code. rev-vdW-DF2 made the structures and vibrations, from starts that learned potentials proposed, and r²SCAN+rVV10, optB88-vdW and RPBE are single points on those structures. optB88-vdW is close kin to rev-vdW-DF2, so their agreement shows little, and RPBE has no dispersion, so it binds large fragments too weakly. A star marks what is adsorbed. Each fragment is alone in its cell on a clean face, where a film that grows is crowded and rough. Energies are electronic, with no zero-point energy unless they say so. The slab is Mo84, with its lowest 42 atoms held, in a cell of 1.20 nm² by 27.5 Å, with a dipole correction. Its k-mesh is 2×2 shifted for structures and 3×3 shifted for energies, which are extrapolated from a Gaussian smearing of 0.2 eV. Each energy had a search for lower electronic states. rev-vdW-DF2's also tested for a magnet, and the other methods have spin only where it found one. Wavenumbers are with the slab held still, so by the reduced mass the stretch of a bond to one of its atoms is too low, by up to about half where that atom is much the lighter. Reactants and products are each at their lowest found, and apart, from runs that aren't among those timed here. Atoms count as bonded within 1.22 times the sum of their covalent radii plus 0.1 Å, and hollows of different stacking aren't told apart.", "search": "The learned potential PET-MAD began 18 scans and 40 guesses with the bonds half made, and refined the lowest, which it also tried at 24 other places. Another learned potential climbed from 32 copies of the lowest tops. DFT tried 3 of the lowest paths, and a lower one may exist. Moves between sites and conformers are taken to be faster than the step. One calculator jumped between all these structures, which is the likely cause of any warning on its trajectory's energy.", "known_errors": ["Against 15 barriers of small molecules on Ru, Rh, Ir and NiAl, derived from measurements (three are those of functionals that match molecular beams, one of them RPBE), the mean absolute error was 0.41 eV (46% of the mean size) in rev-vdW-DF2, 0.50 (55%) in r²SCAN+rVV10, 0.35 (39%) in optB88-vdW and 0.16 (18%) in RPBE. On average rev-vdW-DF2 put the 7 from the gas 0.56 eV (77%) too low, the 5 splittings on the surface 0.29 eV (31%) too low and the 3 recombinations 0.28 eV (22%) too high. In rev-vdW-DF2, 29 differences between them of over 0.2 eV (0.87 on average) were 58% off, and 86% had the right sign. So rev-vdW-DF2 missed our pass mark (0.2 eV and 25%, with differences under 50% off and 85% right in sign). RPBE met it. Trends between faces are barely tested. No measured case had a halogen, a precursor or a large ligand, or was on Mo or a silicide.", "A random 162 steps were searched again on PET-MAD alone, about three times as hard and from another seed. In rev-vdW-DF2 its top was over 0.1 eV lower (about 14% of a typical barrier) in 24, and that much higher in 11. Only 10 of the lower ones were converged saddles that lead to the products, and those were at most 0.5 eV lower.", "As a test of the program alone, VASP made r²SCAN+rVV10 single points on the same structures for 1099 steps of smaller fragments without spin. Its barriers differed from our DFT code's by a mean 0.004 eV (0.6% of their mean size), and by at most 0.03."], "outcome": "The top is a saddle that was converged on DFT's forces, with a negative curvature along its mode. DFT relaxations from its two sides gave the structures before and after it. Those could stop at 0.05 eV/Å, so either may be a shelf and no true minimum.", "top_above_the_reactants_eV": {"rev-vdW-DF2": 0.82, "r²SCAN+rVV10": 0.89, "optB88-vdW": 0.82, "RPBE": 0.76, "range": "0.13 eV, 16% of their mean size (0.07 eV without RPBE)"}, "reaction_energy_eV": {"rev-vdW-DF2": -0.12, "r²SCAN+rVV10": -0.24, "optB88-vdW": -0.11, "RPBE": -0.13, "range": "0.13 eV, 87% of their mean size (0.13 eV without RPBE)", "signs": "agree"}, "rates": {"about": "By transition-state theory, at kT/h over the highest in free energy of the top and the two sides, with no tunnelling, diffusion or count of equivalent paths. Where two fragments meet, a constant is per site, and is to be multiplied by both coverages. The adsorbate's atoms vibrate harmonically on a rigid slab, with imaginary modes and those under 50 cm⁻¹ raised to that, which understates the entropy of what is loosely bound.", "°C": [200, 300, 400], "forward": {"rev-vdW-DF2_zero_point_change_to_the_top_eV": -0.02, "rev-vdW-DF2_prefactor_over_the_top_at_300_°C_per_s": "4.1e+12", "log10_rate_constant_per_s": {"rev-vdW-DF2": [4.0, 5.6, 6.6], "r²SCAN+rVV10": [3.3, 5.0, 6.1], "optB88-vdW": [4.1, 5.6, 6.7], "RPBE": [4.8, 6.2, 7.2], "range": [1.5, 1.2, 1.1], "range_without_RPBE": [0.8, 0.6, 0.6]}}, "backward": {"rev-vdW-DF2_zero_point_change_to_the_top_eV": 0.02, "rev-vdW-DF2_prefactor_over_the_top_at_300_°C_per_s": "1.6e+12", "log10_rate_constant_per_s": {"rev-vdW-DF2": [1.9, 3.7, 5.0], "r²SCAN+rVV10": [0.0, 2.2, 3.6], "optB88-vdW": [2.1, 3.8, 5.1], "RPBE": [2.6, 4.3, 5.5], "range": [2.6, 2.1, 1.9], "range_without_RPBE": [2.1, 1.6, 1.5]}}}, "in_rev-vdW-DF2": {"apart": {"BOC(CH3)(CHC(CH3)(O))*": "B to 4 Mo; O to 1 Mo (×2); C to 2 Mo; C to 1 Mo", "B*": "B to 7 Mo", "acac*": "C to 2 Mo (×2); O to 2 Mo (×2); C to 1 Mo"}, "along_the_path": {"before": {"eV_against_the_top_on_the_structures_mesh": -0.36, "parting_B1–O2_Å": 1.52, "bonded": "B to 4 Mo; O to 1 Mo; C to 1 Mo (×3); O to 2 Mo"}, "top": {"eV_against_the_top_on_the_structures_mesh": 0.0, "parting_B1–O2_Å": 2.12, "bonded": "B to 4 Mo; O to 1 Mo; C to 1 Mo (×3); O to 2 Mo"}, "after": {"eV_against_the_top_on_the_structures_mesh": -0.19, "parting_B1–O2_Å": 2.78, "bonded": "B to 4 Mo; O to 1 Mo; C to 1 Mo (×2); C to 2 Mo; O to 2 Mo"}}, "at_the_top": {"bonds_to_the_slab_Å": {"B1–Mo(s)": [2.17, 2.21, 2.4, 2.41], "O2–Mo(s)": [2.15], "C3–Mo(s)": [2.32], "C8–Mo(s)": [2.35], "C10–Mo(s)": [2.37], "O15–Mo(s)": [2.13, 2.18]}, "own_bonds_Å": {"O2–C3": 1.35, "C3–C4": 1.49, "C3–C8": 1.41, "C8–C10": 1.45, "C10–C11": 1.51, "C10–O15": 1.41}, "bader_charge_e": -1.84, "bader_charges_e": {"B1": -0.51, "O2": -1.05, "C3": 0.49, "C4": 0.03, "C8": -0.12, "C10": 0.32, "C11": 0.02, "O15": -1.11}, "work_function_eV": {"clean": 4.27, "with_it": 3.99}, "d_band_centre_of_the_bonded_atoms_when_clean_eV": -0.16, "largest_move_of_a_slab_atom_Å": 0.27, "wavenumbers_cm-1": "131i 69 112 152 157 179 192 231 247 275 304 328 368 380 402 447 477 489 539 593 775 820 877 946 977 985 999 1068 1173 1243 1283 1321 1343 1403 1406 1408 1417 1463 2825 2909 2922 2981 3014 3029 3030", "structure_Å": "B1 0.00 0.00 0.50; O2 -0.25 -1.41 2.06; C3 -1.55 -1.44 2.43; C4 -2.13 -0.24 3.12; H5 -3.23 -0.26 3.09; H6 -1.81 -0.24 4.17; H7 -1.77 0.68 2.65; C8 -2.25 -2.64 2.25; H9 -3.34 -2.63 2.39; C10 -1.61 -3.85 1.77; C11 -0.41 -4.41 2.47; H12 0.12 -5.13 1.82; H13 0.29 -3.61 2.77; H14 -0.73 -4.96 3.37; O15 -2.52 -4.84 1.34; Mo(s) 0.46 -0.29 -1.61; Mo(s) -2.08 0.24 -0.67; Mo(s) -0.37 2.13 0.04; Mo(s) -1.17 -2.09 0.24; Mo(s) -2.87 -4.12 -0.63; Mo(s) -2.06 -6.55 0.08"}}, "run_times": ["a search for a fragment's poses with the learned potential PET-MAD (99 atoms): 1,398 s on 16 vCPUs (AMD EPYC).", "a search for a step's saddles with the learned potential PET-MAD (99 atoms): 2,799 s on 16 vCPUs (Intel Xeon).", "rev-vdW-DF2 search for a saddle and its ends in our DFT code, with the learned potential PET-MAD choosing the steps, 2 runs (99 atoms): 1,081 to 2,148 s each on 16 vCPUs (AMD EPYC, Intel Xeon).", "rev-vdW-DF2 relaxation of a slab in our DFT code (84 atoms): 71 s on 16 vCPUs (Intel Xeon).", "rev-vdW-DF2 single point on a slab in our DFT code, with a search for lower electronic states, 3 runs (84 to 99 atoms): 73 to 904 s each on 16 vCPUs (AMD EPYC, Intel Xeon).", "r²SCAN+rVV10 single point on a slab in our DFT code, with a search for lower electronic states, 2 runs (84 to 99 atoms): 220 to 364 s each on 16 vCPUs (AMD EPYC).", "optB88-vdW single point on a slab in our DFT code, with a search for lower electronic states, 2 runs (84 to 99 atoms): 70 to 109 s each on 16 vCPUs (AMD EPYC).", "RPBE single point on a slab in our DFT code, with a search for lower electronic states, 2 runs (84 to 99 atoms): 80 to 110 s each on 16 vCPUs (AMD EPYC, Intel Xeon).", "searches for saddles and their ends with a learned potential, and not DFT (99 atoms): 39 s on one shared H100.", "rev-vdW-DF2 force constants of an adsorbate by finite differences in our DFT code, 3 runs (99 atoms): 690 to 1,326 s each on 16 vCPUs (AMD EPYC, Intel Xeon)."]}